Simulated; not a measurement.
{"formula": "BaFeNiAs2", "space_group": "I-4m2", "property": "surface energy and work function", "of": {"face": "(0 0 1)", "termination": "half a plane of Ba, with As at 1.90 Å beneath it as cut"}, "method": {"name": "r²SCAN on a slab", "program": "dft", "known_error": "In our r²SCAN tests on four faces of Fe and Ni, work functions were 0.25 to 1.0 eV too low, and Fe's mean surface energy matched measurement; other magnets' are untested."}, "notes": ["The slab was started in the crystal's magnetic order, and no other was tried at the face.", "The surface stress is rough: in our test on one face of a metal, it went from 0.8 to 1.9 N/m with the mesh and the thickness.", "The moments are sizes, for each element's outermost atoms, however deep those lie. Each is within a sphere whose radius is about 0.4 of its atom's shortest bond, so a change in that bond at the face changes the value by that alone.", "The cut leaves half of one plane on each side, and a face that ends in a whole plane can have very different values.", "The cut breaks 24.4 Ba–As (3.44 Å) bonds per nm², for the two new faces together.", "The slab is bare and stoichiometric. A learned potential (PET-OMat) chose its cut and starting positions, from which r²SCAN relaxed it. A reconstruction may have been missed, and no other thickness was tried.", "The remaining notes are on the crystal's structure and ground state.", "r²SCAN can give a metal moments that are too large, or that the real one lacks, and can choose the wrong order."], "caution": "Some of these results are doubtful; see the notes after them.", "values": {"surface_energy_J_per_m2": 0.68, "work_function_eV": 1.24, "tensile_surface_stress_averaged_over_directions_N_per_m": 0.6, "outer_atoms_move_out_from_slab_middle_A": {"Ba": -0.43}, "moment_within_spheres_of_topmost_atoms_μB": {"Fe": 2.79}, "their_moment_within_spheres_in_the_crystal_μB": {"Fe": 2.73}}, "structure": {"cell": {"a": 4.053, "c": 12.54}, "sites": [["Ba", "2a", 0, 0, 0], ["Fe", "2c", 0, 0.5, 0.25], ["Ni", "2d", 0, 0.5, 0.75], ["As", "4e", 0, 0, 0.3486]], "relaxed_in": "r²SCAN", "starting_structure": "a calculated one from the Open Quantum Materials Database", "slab": {"atoms": 20, "thickness_A": 12.5, "surface_cell": {"a": 5.73, "b": 5.73, "gamma": 90.0}}}, "ground_state": {"method": "r²SCAN", "program": "dft", "energy_above_hull_meV_per_atom": 0, "magnetic_order": "antiferromagnetic"}, "notes_on_the_results": {"notes": ["A work function as low as this is doubtful, and the real one is probably higher."]}, "run_times": {"this_property": ["The learned potential PET-OMat, first guess at the structure, which DFT may not use (10 atoms): 12 s on 4 vCPUs (AMD EPYC).", "The learned potential PET-OMat, screening and relaxations of candidate slabs, 3 runs (at most 96 atoms): from 85 s (1 face) to 3.2 min (12 faces) on 16 vCPUs (AMD EPYC), summing to 6.1 min.", "r²SCAN relaxation in a fixed cell, 4 runs (spin-polarised, cell with vacuum): from 83 s (20 atoms, 49 k-points, 5 steps) to 9.5 min (40 atoms, 25 k-points, 7 steps) on 16 vCPUs (Intel Xeon), summing to 22 min.", "r²SCAN single point, 7 runs (spin-polarised): from 2.2 min (10 atoms, 952 k-points) to 7.4 min (30 atoms, 56 k-points, cell with vacuum) on 16 vCPUs (Intel Xeon), summing to 29 min.", "Together these used 15 vCPU-hours.", "These runs were for 4 cuts of its faces together."]}}